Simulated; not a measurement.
{"formula": "W2MoTe4Se2", "space_group": "P3m1", "property": "lattice thermal conductivity", "of": {"temperature_K": 300}, "method": {"name": "harmonic phonons by finite displacements in r²SCAN+rVV10", "program": "Our DFT code for the forces and phonopy 4.13 for the interpolation, with our own scripts for the force constants and sums", "known_error": "In our tests of r²SCAN, 11 of 136 crystals with a measured structure had an imaginary mode, and in 7 crystals whose lowest mode was at 20i to 73i cm⁻¹, VASP's lay within 9 cm⁻¹ of it."}, "notes": ["The values leave out spin–orbit coupling.", "The remaining notes are on the crystal's structure and ground state.", "The ground state's two gaps alone don't show whether spin–orbit coupling has inverted the bands.", "With spin–orbit coupling a gap in r²SCAN+rVV10 is usually too narrow, unless the bands are inverted, so it needn't be nearer the real one than the gap without."], "caution": "Some of these results are doubtful; see the notes after them.", "values": {"conductivity_W_per_m_K": null}, "structure": {"cell": {"a": 3.451, "c": 21.481}, "sites": [["W", "1a", 0, 0, 0], ["W", "1b", "1/3", "2/3", 0.3173], ["Mo", "1a", 0, 0, 0.652], ["Te", "1a", 0, 0, 0.2319], ["Te", "1a", 0, 0, 0.4027], ["Te", "1b", "1/3", "2/3", 0.5668], ["Te", "1b", "1/3", "2/3", 0.7371], ["Se", "1b", "1/3", "2/3", 0.0752], ["Se", "1b", "1/3", "2/3", 0.9248]], "relaxed_in": "r²SCAN+rVV10", "starting_structure": "a calculated one from the Alexandria database"}, "ground_state": {"method": "r²SCAN+rVV10", "program": "our DFT code", "energy_above_hull_meV_per_atom": 51, "magnetic_order": "none"}, "notes_on_the_results": {"notes": ["No conductivity was calculated, since the Boltzmann equation needs every phonon to be real.", "There are imaginary modes at 1 of the 4 wavevectors that were calculated. The lowest calculated mode is 8i cm⁻¹ at A. It has 42% of its kinetic energy on Te, 31% on W and 17% on Se, and moves the atoms mostly perpendicular to c. So the crystal would probably distort at 0 K, unless zero-point motion prevents it. Heat can make such a structure stable, which harmonic phonons can't show.", "The remaining notes are on the crystal's structure and ground state.", "In r²SCAN+rVV10, a gap as narrow as this crystal's is often half the real one, or less."]}, "run_times": {"this_property": ["Our DFT code, r²SCAN+rVV10 single point (9 atoms, 288 k-points): 34 s on 4 vCPUs (AMD EPYC).", "Our DFT code, r²SCAN+rVV10 single point, 63 runs: from 14 s (9 atoms, 288 k-points) to 58 s (18 atoms, 144 k-points) on 16 vCPUs, summing to 37 min.", "Our DFT code, r²SCAN DFPT permittivity and Born charges with their ground state (9 atoms, 225 k-points, further k-points of its own for the field's response): 63 s on 16 vCPUs (AMD EPYC).", "phonopy, phonon spectrum and thermal properties from given force constants (9 atoms): 2 s on 4 vCPUs (AMD EPYC).", "phonopy, phonon density of states from given force constants (9 atoms): 2 s on 4 vCPUs (AMD EPYC).", "Together these used 10 vCPU-hours."]}}